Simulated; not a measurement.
{"formula": "Nb3Se5Cl7", "space_group": "P2_1/m", "property": "electric field gradients and quadrupole couplings", "method": {"name": "r²SCAN+rVV10", "program": "dft", "known_error": "In our tests on 74 crystals, 83 quadrupole couplings of various elements lay typically 10% from the measured ones, and within 25% four times in five, though small ones can be far off."}, "notes": ["The gradients are for atoms at rest. Vzz is the tensor's principal value of largest size. A coupling is the size of eQVzz/h, for the isotope's tabulated quadrupole moment Q (Stone, IAEA, INDC(NDS)-0833, 2021). A site's number counts its element's sites in the structure's order.", "The remaining notes are on the crystal's structure and ground state.", "The gap in r²SCAN+rVV10 is typically 20 to 30% too narrow, by our tests."], "caution": "Some of these results are doubtful; see the notes after them.", "values": {"sites": {"Nb1": {"Vzz_1e21_V_per_m2": -4.62, "asymmetry": 0.28, "isotope": "93Nb", "quadrupole_coupling_size_MHz": 35.7, "highest_NQR_line_MHz": 5.92}, "Nb2": {"Vzz_1e21_V_per_m2": 7.83, "asymmetry": 0.71, "isotope": "93Nb", "quadrupole_coupling_size_MHz": 60.6, "highest_NQR_line_MHz": 9.67}, "Se1": {"Vzz_1e21_V_per_m2": -18.5, "asymmetry": 0.03}, "Se2": {"Vzz_1e21_V_per_m2": 43.6, "asymmetry": 0.21}, "Se3": {"Vzz_1e21_V_per_m2": 40.3, "asymmetry": 0.23}, "Cl1": {"Vzz_1e21_V_per_m2": -5.72, "asymmetry": 0.15, "Vzz_axis": "at 78° to its shortest bond (to Nb)", "isotope": "35Cl", "quadrupole_coupling_size_MHz": 11.3, "highest_NQR_line_MHz": 5.67}, "Cl2": {"Vzz_1e21_V_per_m2": -15.1, "asymmetry": 0.36, "Vzz_axis": "along a", "isotope": "35Cl", "quadrupole_coupling_size_MHz": 29.8, "highest_NQR_line_MHz": 15.2}, "Cl3": {"Vzz_1e21_V_per_m2": -12.2, "asymmetry": 0.13, "Vzz_axis": "at 89° to its shortest bond (to Nb)", "isotope": "35Cl", "quadrupole_coupling_size_MHz": 24.1, "highest_NQR_line_MHz": 12.1}, "Cl4": {"Vzz_1e21_V_per_m2": 7.75, "asymmetry": 0.1, "Vzz_axis": "towards a neighbouring Nb", "isotope": "35Cl", "quadrupole_coupling_size_MHz": 15.3, "highest_NQR_line_MHz": 7.67}, "Cl5": {"Vzz_1e21_V_per_m2": -11.4, "asymmetry": 0.86, "Vzz_axis": "at 87° to its shortest bond (to Nb)", "isotope": "35Cl", "quadrupole_coupling_size_MHz": 22.5, "highest_NQR_line_MHz": 12.6}}}, "structure": {"cell": {"a": 7.62, "b": 12.661, "c": 8.093, "beta": 106.88}, "sites": [["Nb", "2e", 0.0958, 0.25, 0.018], ["Nb", "4f", 0.4769, 0.1096, 0.4405], ["Se", "2e", 0.0719, 0.25, 0.7322], ["Se", "4f", 0.2112, 0.5298, 0.3728], ["Se", "4f", 0.3131, 0.026, 0.6548], ["Cl", "2e", 0.2103, 0.25, 0.3713], ["Cl", "2e", 0.5547, 0.25, 0.6833], ["Cl", "2e", 0.6754, 0.25, 0.3525], ["Cl", "4f", 0.1078, 0.6171, 0.9613], ["Cl", "4f", 0.3526, 0.1169, 0.0984]], "relaxed_in": "r²SCAN+rVV10", "starting_structure": "a measured one from the Crystallography Open Database"}, "ground_state": {"method": "r²SCAN+rVV10", "program": "dft", "energy_above_hull_meV_per_atom": 5, "magnetic_order": "none"}, "notes_on_the_results": {"notes": ["By Löwdin's projections, Cl2's p orbital along the axis of Vzz holds 1.94 electrons, and the two across it 1.71 each on average; Cl3's p orbital along the axis of Vzz holds 1.91 electrons, and the two across it 1.73 each on average; Cl5's p orbital along the axis of Vzz holds 1.90 electrons, and the two across it 1.74 each on average. These counts move charge from anions to cations, so they compare only between sites with like neighbours, and to about 0.03 electron. In our tests such counts followed large changes of a gradient, but not always those of about 10%.", "Where the asymmetry is near 1, Vzz's sign and axis say little."]}, "run_times": {"this_property": ["r²SCAN+rVV10 single point with electric field gradients (30 atoms, 63 k-points): 28 s on 16 vCPUs (AMD EPYC).", "r²SCAN+rVV10 single point (30 atoms, 63 k-points): 47 s on 16 vCPUs (AMD EPYC).", "Together these used 20 vCPU-minutes."]}}